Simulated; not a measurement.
{"formula": "RbMnRuCl6", "space_group": "P312", "property": "refractive index and optical absorption", "method": {"name": "r²SCAN+U+rVV10 by independent particles, moved to HSE06's gap, without excitons, local fields, phonons or spin–orbit coupling", "program": "dft", "known_error": "We have no test on magnets, and in our tests on 54 other crystals with direct gaps over 1.2 eV, it missed the refractive index measured below the gap by 3% on average."}, "notes": ["HSE06 can hold up moments and open a false gap in a compound that is really a metal, as many with one d electron or a mixed valence are.", "The onsets share the error of HSE06's gap. In our tests on 44 magnetic insulators of 3d metals, HSE06 missed the measured gap, mostly an edge of absorption, by 0.7 eV on average, and was usually too wide.", "The remaining notes are on the crystal's structure and ground state.", "r²SCAN+U+rVV10 can choose the wrong magnetic order, or give one to a crystal that really has none."], "caution": "Some of these results are doubtful; see the notes after them.", "structure": {"cell": {"a": 6.338, "c": 7.273}, "sites": [["Rb", "1a", 0, 0, 0], ["Mn", "1d", "1/3", "2/3", 0.5], ["Ru", "1f", "2/3", "1/3", 0.5], ["Cl", "6l", 0.3748, 0.0188, 0.6906]], "relaxed_in": "r²SCAN+U+rVV10 (U = 1.7 eV on Mn)", "starting_structure": "a calculated one from the Alexandria database"}, "values": {"refractive_index_at_long_wavelengths": 1.81, "electronic_permittivity": 3.26, "refractive_index_at_589_nm": 1.92, "refractive_index_at_589_nm_by_polarisation": {"across c": 1.98, "along c": 1.82}, "birefringence_at_long_wavelengths": 0.072, "birefringence_at_589_nm": 0.253, "abbe_number": null, "onset_of_direct_absorption_at_1_per_μm_eV": 2.03, "onset_above_band_gap_eV": 0.08, "onset_of_direct_absorption_at_10_per_μm_eV": 4.12, "direct_absorption_at_589_nm_per_μm": 3.3, "efficiency_of_an_ideal_solar_cell_0.5_μm_thick_by_direct_absorption_percent": 12.8}, "ground_state": {"method": "r²SCAN+U+rVV10", "program": "dft", "energy_above_hull_meV_per_atom": 46, "magnetic_order": "ferrimagnetic"}, "notes_on_the_results": {"notes": ["Every transition is moved up by 1.46 eV, which makes the least direct gap 1.97 eV, as in HSE06. The band gap in HSE06 is 1.94 eV, and without phonons nothing is absorbed between the two.", "The transition across r²SCAN+U+rVV10's least direct gap, at M, is forbidden or nearly so: its Kane energy 2|p|²/m is under 0.01 eV. No transition at that point up to 3.0 eV higher has a mean Kane energy of 1 eV.", "Some polarisation reaches 1 per μm at 2.01 eV, but from 2.48 to 2.99 eV none does, and only at 3.09 eV do they all. By axis, it is first reached at 2.02 eV across c and 3.07 eV along c. In between, the strongest absorption falls back to 0.00 per μm, at 2.67 eV.", "Up to 9 eV, the mean ε₂, smoothed by 0.1 eV, has 8 peaks, of which the lowest in energy and the most prominent are 0.54 at 2.2 eV, 0.88 at 4.7 eV, 3.7 at 6.2 eV and 3.2 at 7.4 eV.", "Light of 589 nm lies above the direct gap, so the index there is the real part of a complex one, which we haven't tested and which can change fast with the wavelength. The mean index doesn't rise from 656 nm to 486, where it is 1.89 and 1.80, so it has no Abbe number.", "Sunlight (AM1.5G) offers 15.9 mA/cm² above the band gap of 1.94 eV, of which a film 500 nm thick on a mirror, with no reflection at its front, absorbs 8.5. With only the radiative loss of a perfect absorber with that gap, a film's efficiency would be 12.8%. That is as uncertain as the absorption near the edge.", "The shift exceeds the gap that it corrects, so the strength of the absorption near the edge is uncertain. Where that absorption is strong, the index is uncertain too, even at long wavelengths. In a magnet one shift for all transitions is crude, and those within an ion's own shell, which colour many such crystals, are missing. Its magnetic order, with its orbitals, has less symmetry than the given structure, and so adds to any difference between polarisations. Domains, or warmth, would average that part out.", "The order of its spins splits polarisations that the given structure makes alike, so the spread of the onsets is unsure, and the birefringence may owe something to that order.", "A weaker band lies below the main absorption, and the onset at 1 per μm may be either's.", "The remaining notes are on the crystal's structure and ground state.", "A distortion to a lower symmetry strains the crystal by up to 0.4% and shifts atoms by up to 0.02 Å, which is averaged out in the structure that is given.", "The crystal has moments on Ru, which has no U, and in our tests on such compounds the gap in r²SCAN+U+rVV10 was typically a third of HSE06's.", "The ground state leaves out spin–orbit coupling, which is strong on Ru, and can change or remove the moments, and with them the order and any gap."]}, "run_times": {"this_property": ["HSE06 single point with band energies (9 atoms, 36 k-points, bands at 5 k-points, spin-polarised): 70 s on 16 vCPUs (Intel Xeon).", "r²SCAN+U+rVV10 single point with independent-particle optics (9 atoms, 144 k-points, 36-point k-mesh for the optics, 99 bands, k·p interpolation between the k-points, spin-polarised): 57 s on 16 vCPUs (Intel Xeon).", "r²SCAN+U+rVV10 single point with independent-particle optics (9 atoms, 144 k-points, 1 k-point for the optics, 25 empty bands, spin-polarised): 81 s on 16 vCPUs (Intel Xeon).", "Together these used 55 vCPU-minutes."]}}